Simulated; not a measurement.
{"material": "amorphous SiO₂/largely crystalline HfO₂ with an oxide layer of 75% Sr and 25% Y", "family": "dipole layers between amorphous silica and largely crystalline hafnia", "design": {"dopant": "Y", "codopant": "Sr", "share": 75}, "added_cations_1e14_per_cm2": {"Sr": 5.44, "Y": 1.81}, "method": "Learned potentials made this structure. NEP89 quenched the two films, and PET-MAD relaxed them, and then, with every mass set to 25 u, melted the middle of the stack at 5000 K, held it at 3200 K for 4.5 ps, cooled it to 1400 K in 9 ps and then to 100 K, and relaxed it. r²SCAN at 500 eV (PAW, Γ point, dipole correction) then relaxed it for up to 12 steps, towards 0.12 eV/Å. Atoms tagged 0 stayed where the potentials put them, and those tagged 2 moved as one body. The undoped stacks' and crystalline oxides' values were calculated beforehand in the DFT code, with the same PAW files. A threshold shift is the vacuum step of a blank, which is the same stack with a layer of HfO₂, less this stack's.", "check_against_measurements": "This method missed its check: for six elements, differences between mean shifts were 0.32 V off, where 0.25 was allowed and predicting no change gives 0.44. That supports a large change's direction, and not its size. The other quantities are unchecked. Measured with Sr alone, in other stacks: the most negative of five caps of unknown dose (Kirsch et al., Applied Physics Letters, 2008), whose shifts were 0.25 to 0.6 V in size (Sivasubramani et al., VLSI Symposium 2007). Measured with Y alone, in other stacks: −0.14 V for 0.1 nm of its oxide, and −0.22 V for 0.7 nm (Zheng et al., IEEE Transactions on Electron Devices, 2022).", "limits": "There is no silicon channel, gate metal or fixed charge, and the layer was put at the interface by hand. The potentials have no explicit long-range electrostatics. PET-MAD's energies favour large dipoles more than r²SCAN's do, so it probably exaggerates differences between layers. The slab's free faces can set its gap. The melt's height is fixed by an assumed volume for each oxide, which the added thickness mostly repeats.", "note": "This is one small glass. Its step scatters from glass to glass by 0.6 to 1.2 V, depending on the layer, so only the mean of many is a prediction. A state's shares are as the DFT code divides it among the atoms, and another division would give other shares.", "zero_of_the_shifts": "The blank only adds HfO₂ to HfO₂, which should shift nothing, yet its vacuum step lies 0.26 ± 0.05 V from that of the stack with no layer, for an unknown cause. So the zero of these shifts is unsure by about that much, and those from the blank were mostly more negative than the measured ones.", "threshold_shift_of_all_cells_V": {"mean": -1.021, "standard_error": 0.069, "cells": 126, "mean_from_the_stack_with_no_layer": -0.76}, "r2SCAN": {"vacuum_step_hafnia_less_silica_eV": -0.049, "slab_gap_eV": 3.643, "highest_filled_state_shares": {"O": 0.93, "Si": 0.0, "Hf": 0.01, "Sr": 0.03, "Y": 0.03}, "lowest_empty_state_shares": {"O": 0.66, "Si": 0.26, "Hf": 0.04, "Sr": 0.04, "Y": 0.0}, "threshold_shift_V": -0.958, "largest_force_left_eV_per_angstrom": 0.115, "dopants": {"Sr": {"effective_coordination_number": 5.4, "oxygen_bond_angstrom": 2.519, "share_of_its_oxygens_on_Si": 0.39, "share_of_its_oxygens_on_Hf": 0.57}, "Y": {"effective_coordination_number": 5.61, "oxygen_bond_angstrom": 2.277, "share_of_its_oxygens_on_Si": 0.36, "share_of_its_oxygens_on_Hf": 0.55}}, "Si_O_Si_bridges": 44, "oxygens_on_one_Si": 8, "O_O_bonds": 0}, "structure_from_the_learned_potentials": {"cell_angstrom": [10.5, 10.5, 29.0], "elements": "O Si O Si O O O O O O Si O Si O O O O Si O Si O O O Si O O Si O O O O Si Si Si O O Si O Si O O O O O O O Si Si Si O Si O Si Si O Si O O O O Si O Si Si O O O O O O Si O O Hf O O Hf Hf Hf Hf O Hf O O Hf O Hf Hf Hf Hf O Hf O O O Hf O O Hf Hf O O O O O O O O O O O Hf Hf O O O O O Hf O Hf Hf O Hf Hf O O O Hf O O O O O O O Hf O O O O O O O O Sr Sr O O Sr Y Y Sr O Sr Sr O O O O O", "tags": "01110011101001001010010001100110000011100011000111010000011110111111101121121222211212222111122112211222212212121121222121121112222112111112121111111111111111111", "positions_angstrom": [[3.092, 1.121, 7.581], [10.426, 9.633, 10.958], [5.324, 5.675, 9.815], [5.793, 9.46, 10.964], [2.183, 6.984, 5.789], [3.866, 6.94, 7.83], [1.701, 2.05, 9.746], [10.078, 8.499, 9.778], [1.517, 9.618, 11.554], [9.058, 6.115, 8.499], [2.671, 9.267, 10.414], [5.565, 9.463, 7.422], [1.804, 0.98, 8.546], [0.316, 6.128, 10.459], [3.583, 2.873, 5.766], [0.832, 9.074, 6.428], [9.905, 3.252, 10.167], [8.568, 6.41, 6.988], [2.039, 9.961, 9.121], [7.041, 9.083, 7.984], [3.903, 4.361, 8.063], [9.576, 9.36, 12.254], [1.005, 6.893, 8.101], [4.42, 4.039, 6.549], [9.868, 6.897, 6.099], [5.83, 8.247, 12.065], [6.648, 1.958, 11.728], [9.535, 0.22, 5.42], [8.294, 2.97, 8.049], [0.716, 2.466, 12.298], [4.204, 9.669, 10.597], [8.001, 0.454, 5.952], [0.483, 0.132, 6.154], [3.167, 1.306, 5.975], [6.786, 10.088, 5.215], [8.024, 4.979, 6.366], [1.897, 6.291, 10.916], [4.13, 6.193, 12.743], [6.155, 4.728, 10.849], [7.524, 7.674, 7.23], [7.779, 2.079, 5.774], [0.487, 0.898, 7.601], [6.752, 9.103, 9.638], [6.546, 5.651, 12.138], [7.997, 10.326, 7.482], [5.934, 3.531, 6.756], [3.774, 6.914, 6.186], [8.379, 3.12, 9.65], [2.772, 6.21, 13.718], [2.573, 7.672, 10.419], [7.532, 3.424, 6.698], [2.794, 7.577, 14.54], [3.947, 5.738, 8.937], [5.308, 9.598, 5.825], [4.627, 8.132, 5.474], [0.841, 7.464, 6.577], [4.285, 0.281, 5.408], [7.696, 1.913, 10.467], [6.094, 0.409, 11.682], [10.202, 0.648, 10.47], [0.418, 2.106, 10.782], [4.343, 5.45, 5.721], [10.295, 6.972, 9.188], [5.642, 6.812, 12.924], [7.648, 4.485, 10.193], [0.048, 8.263, 19.987], [1.628, 6.133, 12.492], [2.787, 5.312, 10.018], [7.229, 2.406, 13.162], [1.712, 0.873, 5.343], [8.946, 8.759, 13.651], [5.63, 3.228, 11.253], [3.799, 3.091, 21.779], [6.67, 8.248, 18.403], [2.685, 4.853, 20.163], [9.0, 8.337, 23.733], [1.432, 8.254, 18.478], [10.296, 3.086, 23.361], [2.385, 8.338, 22.261], [5.048, 3.086, 23.363], [6.52, 10.086, 21.971], [6.39, 1.332, 18.028], [7.963, 6.428, 18.188], [9.049, 6.585, 21.776], [9.446, 9.963, 19.633], [8.999, 1.339, 23.733], [10.296, 6.586, 23.361], [10.298, 10.085, 23.362], [7.634, 1.336, 22.258], [1.388, 4.931, 18.56], [2.652, 8.281, 20.132], [3.974, 3.061, 19.568], [5.154, 8.334, 19.856], [9.048, 10.085, 21.776], [3.751, 8.339, 23.737], [6.747, 4.673, 18.437], [0.192, 6.575, 18.025], [3.75, 4.843, 23.737], [2.384, 4.839, 22.262], [4.123, 6.562, 19.652], [5.209, 1.306, 19.728], [0.941, 4.836, 23.784], [3.75, 1.34, 23.736], [9.0, 4.838, 23.734], [1.271, 6.588, 21.972], [10.055, 8.933, 14.864], [9.05, 3.087, 21.775], [6.193, 8.336, 23.781], [0.076, 3.482, 17.992], [6.522, 3.086, 21.973], [6.922, 1.259, 16.073], [5.048, 10.086, 23.362], [7.942, 2.872, 15.064], [7.986, 4.844, 20.128], [6.192, 1.336, 23.784], [10.466, 9.708, 17.842], [1.271, 3.087, 21.974], [1.271, 10.088, 21.973], [7.635, 4.836, 22.258], [7.757, 2.772, 18.691], [2.383, 1.338, 22.262], [9.327, 6.569, 19.668], [7.97, 8.306, 20.048], [7.634, 8.337, 22.258], [3.99, 10.081, 19.546], [5.216, 4.779, 19.846], [5.314, 3.142, 17.895], [3.799, 10.088, 21.778], [5.047, 6.586, 23.362], [6.52, 6.586, 21.971], [3.8, 6.589, 21.777], [0.039, 4.94, 20.095], [7.892, 10.458, 18.49], [0.942, 8.337, 23.785], [9.32, 4.223, 14.401], [2.708, 1.367, 20.025], [9.464, 3.199, 19.644], [5.384, 9.965, 17.874], [7.774, 9.738, 14.145], [0.942, 1.336, 23.785], [2.748, 6.557, 18.103], [6.192, 4.835, 23.784], [10.081, 1.321, 19.846], [2.688, 9.78, 18.028], [8.692, 7.201, 13.411], [4.268, 5.054, 16.297], [1.415, 1.381, 17.666], [2.78, 3.555, 17.944], [1.864, 1.338, 15.22], [5.701, 9.335, 15.177], [8.815, 10.267, 16.195], [0.837, 2.972, 14.45], [8.367, 6.387, 15.713], [2.509, 4.847, 14.572], [9.226, 5.245, 12.268], [1.66, 9.695, 14.204], [7.125, 4.313, 16.319], [7.419, 8.551, 16.597], [9.552, 1.792, 15.495], [5.484, 6.511, 18.0], [5.948, 6.968, 14.472]]}, "structure_after_r2SCAN": {"cell_angstrom": [10.5, 10.5, 29.0], "elements": "O Si O Si O O O O O O Si O Si O O O O Si O Si O O O Si O O Si O O O O Si Si Si O O Si O Si O O O O O O O Si Si Si O Si O Si Si O Si O O O O Si O Si Si O O O O O O Si O O Hf O O Hf Hf Hf Hf O Hf O O Hf O Hf Hf Hf Hf O Hf O O O Hf O O Hf Hf O O O O O O O O O O O Hf Hf O O O O O Hf O Hf Hf O Hf Hf O O O Hf O O O O O O O Hf O O O O O O O O Sr Sr O O Sr Y Y Sr O Sr Sr O O O O O", "tags": "01110011101001001010010001100110000011100011000111010000011110111111101121121222211212222111122112211222212212121121222121121112222112111112121111111111111111111", "positions_angstrom": [[3.092, 1.121, 7.581], [10.403, 9.611, 10.84], [5.325, 5.655, 9.799], [5.8, 9.46, 10.959], [2.183, 6.984, 5.789], [3.866, 6.94, 7.83], [1.711, 2.069, 9.712], [10.095, 8.556, 9.585], [1.47, 9.596, 11.495], [9.058, 6.115, 8.499], [2.669, 9.256, 10.401], [5.565, 9.463, 7.422], [1.804, 0.98, 8.546], [0.305, 6.199, 10.465], [3.583, 2.873, 5.766], [0.832, 9.074, 6.428], [9.9, 3.234, 10.186], [8.568, 6.41, 6.988], [2.066, 9.96, 9.099], [7.041, 9.083, 7.984], [3.903, 4.361, 8.063], [9.435, 9.148, 11.976], [1.005, 6.893, 8.101], [4.42, 4.039, 6.549], [9.868, 6.897, 6.099], [5.862, 8.238, 12.037], [6.684, 1.94, 11.669], [9.535, 0.22, 5.42], [8.294, 2.97, 8.049], [0.84, 2.416, 12.247], [4.2, 9.658, 10.617], [8.001, 0.454, 5.952], [0.483, 0.132, 6.154], [3.167, 1.306, 5.975], [6.786, 10.088, 5.215], [8.024, 4.979, 6.366], [1.896, 6.285, 10.915], [4.115, 6.212, 12.582], [6.151, 4.694, 10.827], [7.524, 7.674, 7.23], [7.779, 2.079, 5.774], [0.487, 0.898, 7.601], [6.746, 9.106, 9.626], [6.544, 5.623, 12.1], [7.997, 10.326, 7.482], [5.934, 3.531, 6.756], [3.774, 6.914, 6.186], [8.384, 3.091, 9.641], [2.83, 6.18, 13.66], [2.588, 7.662, 10.418], [7.532, 3.424, 6.698], [2.798, 7.558, 14.445], [3.947, 5.738, 8.937], [5.308, 9.598, 5.825], [4.627, 8.132, 5.474], [0.841, 7.464, 6.577], [4.285, 0.281, 5.408], [7.671, 1.854, 10.368], [6.096, 0.408, 11.679], [10.204, 0.653, 10.437], [0.446, 2.092, 10.764], [4.343, 5.45, 5.721], [10.289, 6.99, 9.164], [5.628, 6.791, 12.85], [7.635, 4.447, 10.162], [0.577, 8.097, 19.638], [1.637, 6.038, 12.48], [2.758, 5.313, 9.983], [7.401, 2.446, 13.017], [1.712, 0.873, 5.343], [9.014, 8.634, 13.475], [5.632, 3.193, 11.233], [4.32, 2.925, 21.453], [7.164, 8.069, 18.149], [3.182, 4.703, 19.825], [9.52, 8.172, 23.407], [1.935, 8.09, 18.111], [10.817, 2.92, 23.036], [2.906, 8.173, 21.935], [5.569, 2.921, 23.037], [7.04, 9.921, 21.645], [6.861, 1.201, 17.823], [8.435, 6.286, 17.946], [9.569, 6.42, 21.45], [9.964, 9.799, 19.306], [9.52, 1.174, 23.407], [10.817, 6.42, 23.035], [10.818, 9.92, 23.036], [8.154, 1.171, 21.932], [1.898, 4.774, 18.193], [3.155, 8.126, 19.783], [4.451, 2.91, 19.275], [5.657, 8.17, 19.577], [9.569, 9.92, 21.45], [4.271, 8.174, 23.411], [7.211, 4.533, 18.191], [0.65, 6.418, 17.633], [4.27, 4.678, 23.411], [2.904, 4.674, 21.936], [4.6, 6.406, 19.348], [5.695, 1.147, 19.491], [1.461, 4.671, 23.458], [4.27, 1.174, 23.41], [9.52, 4.672, 23.408], [1.792, 6.423, 21.646], [10.262, 8.828, 14.528], [9.571, 2.921, 21.449], [6.714, 8.17, 23.455], [0.525, 3.369, 17.598], [7.042, 2.92, 21.647], [7.296, 1.171, 15.857], [5.568, 9.92, 23.036], [8.279, 2.781, 14.883], [8.524, 4.674, 19.816], [6.713, 1.171, 23.458], [10.93, 9.531, 17.484], [1.791, 2.921, 21.648], [1.792, 9.923, 21.647], [8.155, 4.671, 21.932], [8.256, 2.621, 18.398], [2.904, 1.172, 21.936], [9.856, 6.411, 19.366], [8.506, 8.158, 19.742], [8.154, 8.172, 21.932], [4.473, 9.911, 19.243], [5.712, 4.631, 19.595], [5.793, 2.993, 17.653], [4.32, 9.922, 21.452], [5.568, 6.42, 23.036], [7.041, 6.42, 21.645], [4.32, 6.424, 21.451], [0.572, 4.781, 19.739], [8.376, 10.316, 18.22], [1.462, 8.171, 23.459], [9.655, 4.151, 14.251], [3.199, 1.192, 19.704], [9.978, 3.05, 19.31], [5.865, 9.82, 17.624], [7.925, 9.688, 13.986], [1.462, 1.17, 23.46], [3.234, 6.399, 17.77], [6.713, 4.67, 23.458], [10.6, 1.169, 19.472], [3.188, 9.611, 17.679], [8.703, 7.074, 13.372], [4.817, 4.977, 15.952], [1.893, 1.222, 17.43], [3.252, 3.362, 17.653], [2.254, 1.311, 15.025], [5.93, 9.237, 15.14], [9.144, 10.164, 15.948], [1.143, 2.942, 14.376], [9.2, 6.273, 15.653], [2.721, 4.814, 14.528], [9.237, 5.162, 12.188], [1.88, 9.714, 14.07], [7.537, 4.248, 16.091], [7.852, 8.364, 16.33], [9.885, 1.668, 15.225], [5.958, 6.345, 17.735], [5.836, 6.886, 14.41]]}, "run_times": ["melt and quench of 2 cells with the learned potential PET-MAD, 64 runs (161 atoms): 2,506 to 7,075 s each on 4 vCPUs (AMD EPYC, Intel Xeon).", "r²SCAN relaxation, 128 runs (161 atoms): 135 to 1,122 s each on 16 vCPUs (AMD EPYC, Intel Xeon).", "HSE06 single point, 4 runs (161 atoms): 545 to 1,214 s each on 16 vCPUs (AMD EPYC, Intel Xeon)."]}